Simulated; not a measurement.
{"formula": "NaLiNH", "space_group": "Pnma", "property": "band gap", "method": {"name": "HSE06, without phonons or spin–orbit coupling, but for the values that name the coupling", "program": "dft", "known_error": "In our tests on 150 semiconductors to which it gave 1 to 4 eV, HSE06 missed the measured gap by 0.3 eV on average, and was up to about 1 eV too narrow in ionic ones."}, "values": {"band_gap_eV": 2.21, "gap_type": "direct", "valence_top_at": "Γ", "conduction_bottom_at": "Γ", "least_direct_gap_eV": 2.21, "band_gap_with_spin_orbit_eV": 2.21}, "structure": {"cell": {"a": 8.837, "b": 3.792, "c": 5.408}, "sites": [["Na", "4c", 0.1816, 0.25, 0.0476], ["Li", "4c", 0.0368, 0.25, 0.5966], ["N", "4c", 0.4311, 0.25, 0.2224], ["H", "4c", 0.4281, 0.25, 0.4117]], "relaxed_in": "r²SCAN", "starting_structure": "a calculated one, made by putting other elements into a structure from the Materials Project or the Crystallography Open Database and relaxing it with the learned potential PET-OMat"}, "ground_state": {"method": "r²SCAN", "program": "dft", "energy_above_hull_meV_per_atom": 0, "band_gap_eV": 1.57, "magnetic_order": "none"}, "notes_on_the_results": {"notes": ["Spin–orbit coupling doesn't change the gap in r²SCAN on this structure, and so is taken not to change HSE06's."]}, "run_times": {"this_property": ["HSE06 single point with band energies (16 atoms, 64 k-points, bands at 1 k-point): 12 s on 16 vCPUs (Intel Xeon).", "r²SCAN+SOC single point with band energies (16 atoms, 48 k-points, with a search for the band edges over many further k-points): 6 s on 16 vCPUs (Intel Xeon).", "Together these used 4.8 vCPU-minutes.", "Of these, the runs added for a study of the band edges with spin–orbit coupling (methods run: r²SCAN+SOC) used 96 vCPU-seconds.", "A calculation may also rest on runs that weren't added for it."]}}